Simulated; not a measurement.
{"series": "Knocking F, kicked with any ligands of its own, off hydroxylated monoclinic HfO₂(001), with 7.6 bridging OH per nm², along the normal, after a modification (1 in the cell, or 0.9 per nm²)", "what_changes": "the modifier, and with it the site", "about": "These values are gathered from the members' own records, and the series may have further members that aren't given here. A pair of members is compared in the methods that have both. The methods disagree on it if two put it in opposite orders, each by more than any stated margin, and it's otherwise too close to tell if one is within that margin. Signs are counted likewise. A percentage is null where the mean size is within the margin. Agreement between methods doesn't show that they're right.", "quantities": [{"quantity": "the least kick that takes it off, in eV", "methods_and_checks": ["Molecular dynamics in r²SCAN in VASP, on few k-points, with each threshold found to within 3%. Where surfaces are compared, each has one site, chosen for its few bonds to the host, and beside a foreign atom if any is. It needn't be the easiest site. A group's atoms all get the same velocity, and the threshold for a recoil of just one of them could be quite different. A sample was searched again in other functionals. Three thresholds in r²SCAN were checked against electron-beam damage. A threshold's largest part is the energy to free an atom, which was checked by 24 elements' cohesive energies, without zero-point or spin–orbit terms. In r²SCAN those are a mean of 0.36 eV (6%) off, and the differences between elements 0.51 eV (25%), of which 94% have the right sign. The three thresholds meet the marks that were set beforehand, and those differences miss theirs, of 20%. Neither check has a surface of this sort, so it's unchecked."], "members": [{"member": "OH replaced by F: F from atom 116, with 2 bonds to Hf", "note": "Its own record lists doubts.", "r²SCAN": 9.03}, {"member": "added HF: F from atom 115, with 1 bond to Hf", "note": "Its own record lists doubts.", "r²SCAN": 8.28}]}, {"quantity": "the frozen removal energy, in eV", "methods_and_checks": ["In VASP, on few k-points. The energy to take the kicked atoms far away with every atom frozen, theirs and the slab's, as single points on the r²SCAN structure. The slab and the free atoms are each neutral, and each the lowest that a few starting spins led to. The other methods start from r²SCAN's electronic states, and only rVV10 has long-range dispersion. Nothing relaxes, so it's more than a desorption energy. It can't be measured."], "members": [{"member": "OH replaced by F: F from atom 116, with 2 bonds to Hf", "note": "Its own record lists doubts.", "r²SCAN": 7.32, "r²SCAN+rVV10": 7.4, "PBEsol": 7.54, "RPBE": 6.74, "HSE06": 7.06}, {"member": "added HF: F from atom 115, with 1 bond to Hf", "note": "Its own record lists doubts.", "r²SCAN": 7.17, "r²SCAN+rVV10": 7.22, "PBEsol": 7.39, "RPBE": 6.78, "HSE06": 6.97}], "agreement": {"margin": 0.1, "all methods": {"on_each_member's_sign": {"agree": 2, "disagree": 0}, "on_each_pair's_order": {"agree": 0, "disagree": 0, "too_close_to_tell": 1}}, "r²SCAN+rVV10 against r²SCAN": {"on_each_member's_sign": {"agree": 2, "disagree": 0}, "on_each_pair's_order": {"agree": 1, "disagree": 0}, "mean_difference": 0.065, "mean_absolute_difference_as_percent_of_the_mean_size": 0.9, "mean_absolute_difference_in_changes_between_members_as_percent_of_their_mean_size": 20.0}, "PBEsol against r²SCAN": {"on_each_member's_sign": {"agree": 2, "disagree": 0}, "on_each_pair's_order": {"agree": 1, "disagree": 0}, "mean_difference": 0.22, "mean_absolute_difference_as_percent_of_the_mean_size": 3.0, "mean_absolute_difference_in_changes_between_members_as_percent_of_their_mean_size": 0.0}, "RPBE against r²SCAN": {"on_each_member's_sign": {"agree": 2, "disagree": 0}, "on_each_pair's_order": {"agree": 0, "disagree": 0, "too_close_to_tell": 1}, "mean_difference": -0.485, "mean_absolute_difference_as_percent_of_the_mean_size": 6.7, "mean_absolute_difference_in_changes_between_members_as_percent_of_their_mean_size": 126.7}, "HSE06 against r²SCAN": {"on_each_member's_sign": {"agree": 2, "disagree": 0}, "on_each_pair's_order": {"agree": 0, "disagree": 0, "too_close_to_tell": 1}, "mean_difference": -0.23, "mean_absolute_difference_as_percent_of_the_mean_size": 3.2, "mean_absolute_difference_in_changes_between_members_as_percent_of_their_mean_size": 40.0}}}]}